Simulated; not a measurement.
{"series": "Permittivity and gap: rutile TiO₂ with n times 1 La for Ti and 1 Ta for Ti, in the lowest arrangement found, stress-free", "what_changes": "the share", "about": "These values are gathered from the members' own records, and the series may have further members that aren't given here. A pair of members is compared in the methods that have both. The methods disagree on it if two put it in opposite orders, each by more than any stated margin, and it's otherwise too close to tell if one is within that margin. Signs are counted likewise. A percentage is null where the mean size is within the margin. Agreement between methods doesn't show that they're right.", "quantities": [{"quantity": "1000 over the mean static permittivity", "methods_and_checks": [{"for": ["n = 0"], "about": "DFT in VASP at 0 K, in small ordered cells, from structures that the learned potential PET-MAD proposed. Each functional has its own relaxations. A ferroelectric cell's permittivity is that of one frozen domain. So a dopant or strain that makes it more polar can lower it here, and yet raise it at room temperature, by bringing the Curie point nearer. No such permittivity has a check against measurements. Of the checks against measurements that bear on such cells, r²SCAN+rVV10 passed 1 and missed 2, as the members' records say. Undoped rutile TiO₂ is much too soft here. Its permittivity in r²SCAN+rVV10 is about 270 along a and 440 along c, against a measured 90 and 167 at room temperature, and 115 and 251 at 4 K (Samara and Peercy). So it probably turns polar too readily with strain or dopants. In PBEsol even the stress-free crystal distorts, by its vibration at (½, ½, ¼), which the real one doesn't."}, {"for": ["n = 1 in 16 formula units, Ti₁₄LaTaO₃₂", "n = 1 in 8 formula units, Ti₆LaTaO₁₆"], "about": "DFT in VASP at 0 K, in small ordered cells, from structures that the learned potential PET-MAD proposed. Each functional has its own relaxations. A ferroelectric cell's permittivity is that of one frozen domain. So a dopant or strain that makes it more polar can lower it here, and yet raise it at room temperature, by bringing the Curie point nearer. No such permittivity has a check against measurements. Of the checks against measurements that bear on such cells, r²SCAN+rVV10 passed 1 and missed 3, as the members' records say. It missed the check of changes with doping and alloying. A doped cell is one arrangement in one shape of cell, either of which can decide the sign of a change. Undoped rutile TiO₂ is much too soft here. Its permittivity in r²SCAN+rVV10 is about 270 along a and 440 along c, against a measured 90 and 167 at room temperature, and 115 and 251 at 4 K (Samara and Peercy). So it probably turns polar too readily with strain or dopants. In PBEsol even the stress-free crystal distorts, by its vibration at (½, ½, ¼), which the real one doesn't."}], "members": [{"member": "n = 0", "note": "Its own record lists a doubt.", "r²SCAN+rVV10": 3.1, "PBEsol": 2.1, "LDA": 4.1}, {"member": "n = 1 in 16 formula units, Ti₁₄LaTaO₃₂", "note": "By formal charges, its ions' shifts give a polarisation in µC/cm² of 18.3 in r²SCAN+rVV10, 21.1 in PBEsol and 16 in the LDA. Its own record lists a doubt.", "r²SCAN+rVV10": 7.5, "PBEsol": 6.9, "LDA": 7.7}, {"member": "n = 1 in 8 formula units, Ti₆LaTaO₁₆", "note": "As the cell repeats, its added La and Ta atoms form endless rows of sites under 4.7 Å apart. By formal charges, its ions' shifts give a polarisation in µC/cm² of 19 in r²SCAN+rVV10, 22.7 in PBEsol and 16.9 in the LDA. The rutile cell ends in another form in PBEsol than in the LDA, so their values are for different structures, in which some distances differ by about 0.5 Å or more, even at one volume. Its own record lists a doubt.", "r²SCAN+rVV10": 26.0, "PBEsol": 30.1, "LDA": 24.0}], "agreement": {"margin": 0.4, "all methods": {"on_each_member's_sign": {"agree": 3, "disagree": 0}, "on_each_pair's_order": {"agree": 3, "disagree": 0}}, "PBEsol against r²SCAN+rVV10": {"on_each_member's_sign": {"agree": 3, "disagree": 0}, "on_each_pair's_order": {"agree": 3, "disagree": 0}, "mean_difference": 0.833, "mean_absolute_difference_as_percent_of_the_mean_size": 15.6, "mean_absolute_difference_in_changes_between_members_as_percent_of_their_mean_size": 22.3}, "LDA against r²SCAN+rVV10": {"on_each_member's_sign": {"agree": 3, "disagree": 0}, "on_each_pair's_order": {"agree": 3, "disagree": 0}, "mean_difference": -0.267, "mean_absolute_difference_as_percent_of_the_mean_size": 8.7, "mean_absolute_difference_in_changes_between_members_as_percent_of_their_mean_size": 13.1}}}, {"quantity": "the permittivity between fields of ±1 MV/cm along the most polarisable axis", "methods_and_checks": [{"for": ["n = 0"], "about": "DFT in VASP at 0 K, in small ordered cells, from structures that the learned potential PET-MAD proposed. Each functional has its own relaxations. Of the checks against measurements that bear on such cells, r²SCAN+rVV10 passed none and missed 1, as the members' records say."}, {"for": ["n = 1 in 16 formula units, Ti₁₄LaTaO₃₂", "n = 1 in 8 formula units, Ti₆LaTaO₁₆"], "about": "DFT in VASP at 0 K, in small ordered cells, from structures that the learned potential PET-MAD proposed. Each functional has its own relaxations. Of the checks against measurements that bear on such cells, r²SCAN+rVV10 passed none and missed 1, as the members' records say. A doped cell is one arrangement in one shape of cell, either of which can decide the sign of a change."}], "members": [{"member": "n = 0", "note": "Its own record lists a doubt.", "r²SCAN+rVV10": 304.0, "PBEsol": 415.0, "LDA": 272.0}, {"member": "n = 1 in 16 formula units, Ti₁₄LaTaO₃₂", "note": "Its own record lists a doubt.", "r²SCAN+rVV10": 183.0, "PBEsol": 195.0, "LDA": 194.0}, {"member": "n = 1 in 8 formula units, Ti₆LaTaO₁₆", "note": "As the cell repeats, its added La and Ta atoms form endless rows of sites under 4.7 Å apart. The rutile cell ends in another form in PBEsol than in the LDA, so their values are for different structures, in which some distances differ by about 0.5 Å or more, even at one volume. Its own record lists a doubt.", "r²SCAN+rVV10": 50.5, "PBEsol": 43.6, "LDA": 52.4}], "agreement": {"margin": 8.2, "all methods": {"on_each_member's_sign": {"agree": 3, "disagree": 0}, "on_each_pair's_order": {"agree": 3, "disagree": 0}}, "PBEsol against r²SCAN+rVV10": {"on_each_member's_sign": {"agree": 3, "disagree": 0}, "on_each_pair's_order": {"agree": 3, "disagree": 0}, "mean_difference": 38.7, "mean_absolute_difference_as_percent_of_the_mean_size": 24.2, "mean_absolute_difference_in_changes_between_members_as_percent_of_their_mean_size": 46.5}, "LDA against r²SCAN+rVV10": {"on_each_member's_sign": {"agree": 3, "disagree": 0}, "on_each_pair's_order": {"agree": 3, "disagree": 0}, "mean_difference": -6.37, "mean_absolute_difference_as_percent_of_the_mean_size": 8.4, "mean_absolute_difference_in_changes_between_members_as_percent_of_their_mean_size": 17.0}}}, {"quantity": "the gap, in eV", "methods_and_checks": [{"for": ["n = 0"], "about": "DFT in VASP at 0 K, in small ordered cells, from structures that the learned potential PET-MAD proposed. Each functional has its own relaxations, but for the hybrids and any G₀W₀, which are on the r²SCAN+rVV10 structures. Of the checks against measurements that bear on such cells, HSE06 passed 1 and missed none, as the members' records say."}, {"for": ["n = 1 in 16 formula units, Ti₁₄LaTaO₃₂", "n = 1 in 8 formula units, Ti₆LaTaO₁₆"], "about": "DFT in VASP at 0 K, in small ordered cells, from structures that the learned potential PET-MAD proposed. Each functional has its own relaxations, but for the hybrids and any G₀W₀, which are on the r²SCAN+rVV10 structures. Of the checks against measurements that bear on such cells, HSE06 passed 1 and missed none, as the members' records say. A doped cell is one arrangement in one shape of cell, either of which can decide the sign of a change."}], "members": [{"member": "n = 0", "note": "Its own record lists a doubt.", "r²SCAN+rVV10": 2.21, "PBEsol": 1.87, "LDA": 1.84, "HSE06": 3.4, "dielectric-dependent hybrid": 3.0, "G₀W₀": 3.56}, {"member": "n = 1 in 16 formula units, Ti₁₄LaTaO₃₂", "note": "Its own record lists a doubt.", "r²SCAN+rVV10": 2.35, "PBEsol": 2.03, "LDA": 1.92, "HSE06": 3.54, "dielectric-dependent hybrid": 3.27}, {"member": "n = 1 in 8 formula units, Ti₆LaTaO₁₆", "note": "As the cell repeats, its added La and Ta atoms form endless rows of sites under 4.7 Å apart. The rutile cell ends in another form in PBEsol than in the LDA, so their values are for different structures, in which some distances differ by about 0.5 Å or more, even at one volume. Its own record lists a doubt.", "r²SCAN+rVV10": 2.92, "PBEsol": 2.7, "LDA": 2.37, "HSE06": 4.13, "dielectric-dependent hybrid": 4.15}], "agreement": {"margin": 0.02, "all methods": {"on_each_member's_sign": {"agree": 3, "disagree": 0}, "on_each_pair's_order": {"agree": 3, "disagree": 0}}, "PBEsol against r²SCAN+rVV10": {"on_each_member's_sign": {"agree": 3, "disagree": 0}, "on_each_pair's_order": {"agree": 3, "disagree": 0}, "mean_difference": -0.293, "mean_absolute_difference_as_percent_of_the_mean_size": 11.8, "mean_absolute_difference_in_changes_between_members_as_percent_of_their_mean_size": 16.9}, "LDA against r²SCAN+rVV10": {"on_each_member's_sign": {"agree": 3, "disagree": 0}, "on_each_pair's_order": {"agree": 3, "disagree": 0}, "mean_difference": -0.45, "mean_absolute_difference_as_percent_of_the_mean_size": 18.0, "mean_absolute_difference_in_changes_between_members_as_percent_of_their_mean_size": 25.4}, "HSE06 against r²SCAN+rVV10": {"on_each_member's_sign": {"agree": 3, "disagree": 0}, "on_each_pair's_order": {"agree": 3, "disagree": 0}, "mean_difference": 1.2, "mean_absolute_difference_as_percent_of_the_mean_size": 48.0, "mean_absolute_difference_in_changes_between_members_as_percent_of_their_mean_size": 2.8}, "dielectric-dependent hybrid against r²SCAN+rVV10": {"on_each_member's_sign": {"agree": 3, "disagree": 0}, "on_each_pair's_order": {"agree": 3, "disagree": 0}, "mean_difference": 0.98, "mean_absolute_difference_as_percent_of_the_mean_size": 39.3, "mean_absolute_difference_in_changes_between_members_as_percent_of_their_mean_size": 62.0}}}]}